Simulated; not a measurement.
{"formula": "Rb3Mg2USe6", "space_group": "C2/m", "property": "magnetic ordering temperature, exchange couplings and magnons", "method": {"name": "r²SCAN+rVV10 fit to collinear orders' energies, with a classical Monte Carlo", "program": "The DFT code and UppASD 6.0.2", "known_error": "Our tests had too few crystals with such spins to give its error."}, "notes": ["These values belong to the calculated collinear order, which may well not be the real one, and another order would have others.", "The couplings are from the energies of collinear orders, with the relaxed crystal held. 10 runs were made, in cells of up to 24 atoms. The k-meshes have 16 to 20 points.", "The Curie–Weiss temperature is much rougher than an ordering temperature, and can have the wrong sign where couplings compete.", "With the same couplings, quantum spins S would have mean-field and Curie–Weiss temperatures (S + 1)/S times as large as these classical ones.", "The remaining notes are on the crystal's structure and ground state.", "A partly filled 5f shell has several states in r²SCAN, and a calculation can end in one that is up to 0.1 eV per atom above the lowest, with another gap and another ranking of the magnetic orders.", "The ground state's moments on uranium are the spins alone, without the orbital moments that spin–orbit coupling brings. The real moments on uranium, and their order, may be quite different, or they may vanish.", "r²SCAN puts the filled 5f levels of uranium too high and the empty ones too low, so the real gap may be much wider than r²SCAN's.", "With spin–orbit coupling a gap in r²SCAN+rVV10 is usually too narrow, so it needn't be nearer the real one than the gap without.", "r²SCAN+rVV10 can choose the wrong magnetic order, or give one to a crystal that really has none."], "caution": "Some of these results are doubtful; see the notes after them.", "structure": {"cell": {"a": 7.037, "b": 12.195, "c": 8.222, "beta": 106.53}, "sites": [["Rb", "2a", 0, 0, 0], ["Rb", "4g", 0, 0.3306, 0], ["Mg", "4h", 0, 0.1664, 0.5], ["U", "2d", 0, 0.5, 0.5], ["Se", "4i", 0.2328, 0, 0.6913], ["Se", "8j", 0.2291, 0.3344, 0.69]], "relaxed_in": "r²SCAN+rVV10", "starting_structure": "a calculated one from the Alexandria database"}, "values": {"neel_temperature_K": null}, "ground_state": {"method": "r²SCAN+rVV10", "program": "dft", "energy_above_hull_meV_per_atom": 0, "magnetic_order": "antiferromagnetic"}, "notes_on_the_results": {"notes": ["Because of the f moments of U, none of the figures below is given as a value.", "They are fitted to E = −Σ J e·e over pairs of unit vectors, so a positive J favours parallel spins. There are 4 couplings, out to 9.2 Å, which take in those of longer bonds. Of the couplings, 1 is too small to tell from none, and taken as none. The fit misses the energies by 0.12 meV per spin, where those energies span 2.2 meV per spin. So large a misfit could hide weak couplings that matter, so the results are rough. The spins are U 1.0 μB, as their shares of the net moment when all are parallel. Spin–orbit coupling is left out, and the functional describes the f moments of U badly, so what follows may be far from the truth.", "The chief couplings in meV, each with the first atom's number of such neighbours and how their spins lie: U–U −0.51 (2 at 7.04 Å, opposed), −0.39 (4 at 7.04 Å, half opposed), −0.16 (2 at 9.18 Å, opposed).", "All of one atom's couplings add up to: U +1.34 meV. In such a sum each counts as positive where it favours this order. In the model, parallel spins lie 2.1 meV per spin above this order, with the structure held.", "Cooled in UppASD, the model ends in a spiral or canted state, 0.15 meV per spin below this order. That gain is 18.6% of the cooled state's energy. In that state the U–U pairs at 7.04 Å that are parallel in this order have a mean cosine of −0.38, and the U–U pairs at 7.04 Å that are opposed in this order have a mean cosine of −0.54. The gain is under twice what the fit misses its own energies by, so it doesn't show which state is really lower.", "In a classical Monte Carlo (UppASD) the cooled state orders at 3.4 K, against 6.3 K in mean field. That state isn't the collinear order that was calculated. The Curie–Weiss temperature is −11 K for these classical spins.", "The remaining notes are on the crystal's structure and ground state.", "The ground state's band edges weren't searched for again with spin–orbit coupling, so its gap with that may be too wide."]}, "run_times": {"this_property": ["r²SCAN+rVV10 single point, 10 runs (24 atoms, spin-polarised): from 17 s to 31 s (both of those: 16 k-points) on 16 vCPUs (Intel Xeon), summing to 4.0 min.", "UppASD, classical Heisenberg Monte Carlo temperature scan with the model's ground state (2 spins and 8 couplings per cell, supercells of some thousands of spins): 47 s on 16 vCPUs (Intel Xeon).", "Together these used 76 vCPU-minutes."]}}